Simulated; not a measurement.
{"formula": "Ag2MgSnTe4", "space_group": "I-4", "property": "Bader charges", "method": {"name": "r²SCAN+rVV10, with Bader's analysis of the density", "program": "our DFT code", "known_error": "In our tests on over 100 crystals, our DFT code's and VASP's mean charges of an element differed by 0.01 e in the median, and by about 0.3 e at most, in perchlorates, where our DFT code's match a calculation with all the electrons."}, "notes": ["A Bader charge is not an oxidation state: in a salt it's usually smaller, and in an alloy it also counts how the atoms share the space.", "Our own script averages the atoms' charges, and gives any maximum of the density on a bond between two like atoms of a non-metal or metalloid to those atoms.", "The values leave out spin–orbit coupling.", "The remaining notes are on the crystal's structure and ground state.", "r²SCAN+rVV10 puts Cu's and Ag's filled d levels too high, so such a compound's gap is typically 0.6 to 1.1 eV too narrow, and can close.", "With spin–orbit coupling a gap in r²SCAN+rVV10 is usually too narrow, so it needn't be nearer the real one than the gap without."], "structure": {"cell": {"a": 6.453, "c": 12.692}, "sites": [["Ag", "2a", 0, 0, 0], ["Ag", "2c", 0, 0.5, 0.25], ["Mg", "2b", 0, 0, 0.5], ["Sn", "2d", 0, 0.5, 0.75], ["Te", "8g", 0.2482, 0.25, 0.8759]], "relaxed_in": "r²SCAN+rVV10", "starting_structure": "a calculated one from the Alexandria database"}, "values": {"mean_charges_e": {"Ag": 0.15, "Mg": 1.59, "Sn": 0.83, "Te": -0.68}, "mean_basin_volumes_Å3": {"Ag": 25.5, "Mg": 7.7, "Sn": 26.3, "Te": 44.8}}, "ground_state": {"method": "r²SCAN+rVV10", "program": "our DFT code", "energy_above_hull_meV_per_atom": 35, "magnetic_order": "none"}, "run_times": {"this_property": ["Our DFT code, r²SCAN+rVV10 single point with Bader charges (8 atoms, 128 k-points): 53 s on 4 vCPUs (Intel Xeon)."]}}